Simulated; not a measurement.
{"formula": "Ca6N3H2I", "space_group": "P-3m1", "property": "electric field gradients and quadrupole couplings", "method": {"name": "r²SCAN", "program": "dft", "known_error": "In our tests on 74 crystals, 83 quadrupole couplings of various elements lay typically 10% from the measured ones, and within 25% four times in five, though small ones can be far off."}, "notes": ["The gradients are for atoms at rest. Vzz is the tensor's principal value of largest size. A coupling is the size of eQVzz/h, for the isotope's tabulated quadrupole moment Q (Stone, IAEA, INDC(NDS)-0833, 2021). A site's number counts its element's sites in the structure's order.", "Spin–orbit coupling is left out, which can move the gradients at and beside I. In our tests it moved some heavy elements' by next to nothing, and Bi's in Bi₂Se₃ by over half.", "Our tests had no ²H, and no ¹⁴N in a molecule. Where water or a CH₃, NH₃ or NH₄ group turns, a measured coupling is an average, and can be far smaller.", "The remaining notes are on the crystal's structure and ground state.", "The gap in r²SCAN is typically 20 to 30% too narrow, by our tests.", "With spin–orbit coupling a gap in r²SCAN is usually too narrow, so it needn't be nearer the real one than the gap without."], "structure": {"cell": {"a": 3.656, "c": 18.872}, "sites": [["Ca", "2c", 0, 0, 0.2394], ["Ca", "2d", "1/3", "2/3", 0.0646], ["Ca", "2d", "1/3", "2/3", 0.6313], ["N", "1a", 0, 0, 0], ["N", "2d", "1/3", "2/3", 0.3041], ["H", "2d", "1/3", "2/3", 0.8479], ["I", "1b", 0, 0, 0.5]], "relaxed_in": "r²SCAN", "starting_structure": "a calculated one, made by putting other elements into a structure from the Materials Project or the Crystallography Open Database and relaxing it with the learned potential PET-OMat"}, "values": {"sites": {"Ca1": {"Vzz_1e21_V_per_m2": 2.88, "asymmetry": 0.0, "isotope": "43Ca", "quadrupole_coupling_size_MHz": 2.84, "highest_NQR_line_MHz": 0.608}, "Ca2": {"Vzz_1e21_V_per_m2": 2.89, "asymmetry": 0.0, "isotope": "43Ca", "quadrupole_coupling_size_MHz": 2.85, "highest_NQR_line_MHz": 0.61}, "Ca3": {"Vzz_1e21_V_per_m2": 1.81, "asymmetry": 0.0, "isotope": "43Ca", "quadrupole_coupling_size_MHz": 1.79, "highest_NQR_line_MHz": 0.383}, "N1": {"Vzz_1e21_V_per_m2": 1.59, "asymmetry": 0.0, "isotope": "14N", "quadrupole_coupling_size_MHz": 0.785, "highest_NQR_line_MHz": 0.589}, "N2": {"Vzz_1e21_V_per_m2": 1.43, "asymmetry": 0.0, "isotope": "14N", "quadrupole_coupling_size_MHz": 0.707, "highest_NQR_line_MHz": 0.53}, "H": {"Vzz_1e21_V_per_m2": 0.008, "asymmetry": 0.0, "isotope": "2H", "quadrupole_coupling_size_MHz": 0.0006, "highest_NQR_line_MHz": 0.0004}, "I": {"Vzz_1e21_V_per_m2": 30.1, "asymmetry": 0.0, "Vzz_axis": "along c", "isotope": "127I", "quadrupole_coupling_size_MHz": 501, "highest_NQR_line_MHz": 150}}}, "ground_state": {"method": "r²SCAN", "program": "dft", "energy_above_hull_meV_per_atom": 20, "magnetic_order": "none"}, "notes_on_the_results": {"notes": ["By Löwdin's projections, I's p orbital along the axis of Vzz holds 1.71 electrons, and the two across it 1.84 each on average. These counts move charge from anions to cations, so they compare only between sites with like neighbours, and to about 0.03 electron. In our tests an imbalance of under 0.2 electron followed the gradient poorly."]}, "run_times": {"this_property": ["r²SCAN single point with electric field gradients (12 atoms, 200 k-points): 7 s on 4 vCPUs (AMD EPYC).", "r²SCAN single point (12 atoms, 200 k-points): 16 s on 4 vCPUs (Intel Xeon).", "Together these used 92 vCPU-seconds."]}}